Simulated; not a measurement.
{"formula": "C12H8Br2N2O2", "space_group": "P2_1/c", "property": "effective masses", "method": {"name": "r²SCAN+rVV10 without spin–orbit coupling or phonons, as the bare bands' conductivity masses, averaged over each edge's carriers at 300 K", "program": "The DFT code and BoltzTraP2 26.3.1"}, "notes": ["A carrier's mass is the harmonic mean over directions.", "The distance to the next band is the least at one k-point, among the states within 0.1 eV of the edge.", "A density-of-states mass gives the effective density of states at 300 K, and can lie under the conductivity mass where a band isn't parabolic.", "Values are capped at 50 mₑ. A heavier mass is only rough, and the interpolation's noise can make it far too light.", "Coordinates of k are in the reciprocal axes of the conventional cell.", "The remaining notes are on the crystal's structure and ground state.", "In a crystal of molecules, the gap in r²SCAN+rVV10 was typically 35 to 45% narrower than by G₀W₀ in our tests."], "caution": "The crystal's structure or ground state is in some doubt; see the notes after the results.", "structure": {"cell": {"a": 12.947, "b": 3.746, "c": 12.484, "beta": 103.96}, "sites": [["C", "4e", 0.1298, 0.1037, 0.3668], ["C", "4e", 0.1348, 0.0099, 0.4753], ["C", "4e", 0.2192, 0.0515, 0.3259], ["C", "4e", 0.2264, 0.6278, 0.0445], ["C", "4e", 0.3094, 0.6008, 0.8937], ["C", "4e", 0.315, 0.6891, 1.0029], ["H", "4e", 0.0585, 0.2194, 0.315], ["H", "4e", 0.2168, 0.1288, 0.2419], ["H", "4e", 0.2274, 0.6913, 0.1293], ["H", "4e", 0.3864, 0.6945, 0.5544], ["O", "4e", 0.0583, 0.2351, 0.1093], ["N", "4e", 0.0459, 0.075, 0.5233], ["Br", "4e", 0.4274, 0.7026, 0.8332]], "relaxed_in": "r²SCAN+rVV10", "starting_structure": "a measured one from the Crystallography Open Database"}, "values": {"electron_mass_mₑ": 14, "electron_masses_by_direction_mₑ": {"along b": 4.8, "at 8° from [10−1]": "over 50", "at 10° from [101]": "over 50"}, "electron_density_of_states_mass_mₑ": 12, "effective_density_of_conduction_states_at_300_K_per_cm3": 9.8e+20, "conduction_bottom_at": "zone-boundary point k = (0, 0.5, 0.5)", "distance_to_the_next_conduction_band_eV": 0.0, "hole_mass_mₑ": 5.9, "hole_masses_by_direction_mₑ": {"along b": 2.0, "at 2° from a": "over 50", "at 2° from the normal to the ab plane": "over 50"}, "hole_density_of_states_mass_mₑ": 8.6, "effective_density_of_valence_states_at_300_K_per_cm3": 6.4e+20, "valence_top_at": "zone-boundary point k = (0.5, 0.5, 0)", "distance_to_the_next_valence_band_eV": 0.0}, "ground_state": {"method": "r²SCAN+rVV10", "program": "dft", "energy_above_hull_meV_per_atom": 491, "magnetic_order": "none"}, "notes_on_the_results": {"notes": ["The conduction band comes within 0.02 eV of its bottom at the zone-boundary point k = (0.5, 0.5, −0.5) too.", "Electrons, whose edge lies at the zone-boundary point k = (0, 0.5, 0.5): 4.82 mₑ along b, 100 at 8° from [10−1] and 220 at 10° from [101], with a harmonic mean of 13.5. Their band comes within 0.02 eV of that edge at the zone-boundary point k = (0.5, 0.5, −0.5), where the gap counts as direct. Their density-of-states mass, with all bands and valleys, is 11.5 mₑ. Two bands meet at the edge, to within 5 meV.", "The valence band comes within 0.02 eV of its top at the zone-boundary point k = (0.5, 0.5, −0.5) too.", "Holes, whose edge lies at the zone-boundary point k = (0.5, 0.5, 0): 2.01 mₑ along b, 91 at 2° from a and 650 at 2° from the normal to the ab plane, with a harmonic mean of 5.88. Their band comes within 0.02 eV of that edge at the zone-boundary point k = (0.5, 0.5, −0.5), where the gap counts as direct. Their density-of-states mass, with all bands and valleys, is 8.64 mₑ. Two bands meet at the edge, to within 5 meV.", "The remaining notes are on the crystal's structure and ground state.", "Another structure of this formula, a measured one (COD 2208827) in space group P2_1/c too, made of separate C₆H₄ONBr molecules, lies 124 meV per atom below the crystal."], "on_the_method": {"known_error": "We have no test on crystals of molecules or on bands as narrow as its electrons' and holes', whose masses depend strongly on the functional, and whose real carriers often hop as small polarons."}}, "run_times": {"this_property": ["r²SCAN+rVV10 single point with band energies, 5 runs (52 atoms, 18 k-points): from 9 s (bands at 1 k-point) to 94 s (bands at 320 k-points) on 16 vCPUs (Intel Xeon), summing to 3.5 min.", "BoltzTraP2, band interpolation and Boltzmann transport (52 atoms, 4 bands, 96 irreducible k-points): 3 s on 4 vCPUs (AMD EPYC).", "Together these used 55 vCPU-minutes."]}}